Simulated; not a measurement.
{"formula": "Ca2CoNbO6", "space_group": "P2_1/m", "property": "refractive index and optical absorption", "method": {"name": "r²SCAN+U by independent particles, moved to HSE06's gap, without excitons, local fields, phonons or spin–orbit coupling", "program": "dft", "known_error": "We have no test on magnets, and in our tests on 54 other crystals with direct gaps over 1.2 eV, it missed the refractive index measured below the gap by 3% on average."}, "notes": ["In a magnet one shift for all transitions is crude, and those within an ion's own shell, which colour many such crystals, are missing.", "The onsets share the error of HSE06's gap. In our tests on 44 magnetic insulators of 3d metals, HSE06 missed the measured gap, mostly an edge of absorption, by 0.7 eV on average, and was usually too wide.", "The remaining notes are on the crystal's structure and ground state.", "In our tests on oxides, the gap in r²SCAN with a U missed measured ones by 0.5 eV on average, and was about as often too wide as too narrow.", "r²SCAN+U can choose the wrong magnetic order, or give one to a crystal that really has none."], "structure": {"cell": {"a": 5.434, "b": 7.622, "c": 5.605, "beta": 90.24}, "sites": [["Ca", "2e", 0.014, 0.25, 0.4367], ["Ca", "2e", 0.4875, 0.25, 0.9561], ["Co", "2a", 0, 0, 0], ["Nb", "2d", 0.5, 0, 0.5], ["O", "2e", 0.5975, 0.25, 0.531], ["O", "2e", 0.9186, 0.25, 0.0206], ["O", "4f", 0.2102, 0.0456, 0.6995], ["O", "4f", 0.3023, 0.0493, 0.2119]], "relaxed_in": "r²SCAN+U (U = 2.3 eV on Co)", "starting_structure": "a calculated one from the Open Quantum Materials Database"}, "values": {"refractive_index_at_long_wavelengths": 2.24, "electronic_permittivity": 5.02, "refractive_index_at_589_nm": 2.37, "refractive_index_at_589_nm_by_polarisation": {"at 31° from a": 2.28, "at 31° from c": 2.29, "along b": 2.52}, "birefringence_at_long_wavelengths": 0.153, "birefringence_at_589_nm": 0.241, "abbe_number": 11, "onset_of_direct_absorption_at_1_per_μm_eV": 3.1, "onset_above_band_gap_eV": 0.05, "onset_of_direct_absorption_at_10_per_μm_eV": 3.14, "direct_absorption_at_589_nm_per_μm": 0, "efficiency_of_an_ideal_solar_cell_0.5_μm_thick_by_direct_absorption_percent": 3.4}, "ground_state": {"method": "r²SCAN+U", "program": "dft", "energy_above_hull_meV_per_atom": 39, "magnetic_order": "antiferromagnetic", "kind_of_order_is_decided_in_this_method": false}, "notes_on_the_results": {"notes": ["Every transition is moved up by 1.21 eV, which makes the least direct gap 3.10 eV, as in HSE06. The band gap in HSE06 is 3.05 eV, and without phonons nothing is absorbed between the two.", "The transition across r²SCAN+U's least direct gap is weak: its Kane energy 2|p|²/m is 0.26 eV, as a mean over polarisations. Several states lie at each end, and the Kane energy is summed over those at one end. The first transition at that point whose mean Kane energy is 1 eV or more lies 0.57 eV higher. But absorption is strong just above that gap, so the transition across the least direct gap doesn't describe the edge.", "The polarisations' onsets lie close together: their spread, from where one reaches 1 per μm to where all do, is 0.04 eV.", "Up to 10 eV, the mean ε₂, smoothed by 0.1 eV, has peaks of 1.8 at 3.2 eV, 4.7 at 3.8 eV and 5.9 at 6.5 eV.", "Sunlight (AM1.5G) offers 1.6 mA/cm² above the band gap of 3.05 eV, of which a film 500 nm thick on a mirror, with no reflection at its front, absorbs 1.3 by direct transitions. With only the radiative loss of a perfect absorber with that gap, a film's efficiency would be 3.4%."]}, "run_times": {"this_property": ["HSE06 single point with band energies (40 atoms, 16 k-points, bands at 7 k-points, spin-polarised): 89 s on 32 vCPUs (AMD EPYC).", "r²SCAN+U single point with independent-particle optics (40 atoms, 90 k-points, 45-point k-mesh for the optics, 358 bands, k·p interpolation between the k-points, spin-polarised): 3.0 min on 16 vCPUs (AMD EPYC).", "r²SCAN+U single point with independent-particle optics (40 atoms, 90 k-points, 1 k-point for the optics, 134 empty bands, spin-polarised): 93 s on 16 vCPUs (AMD EPYC).", "Together these used 2.0 vCPU-hours."]}}